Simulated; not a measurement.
{"formula": "Ir(SH)Se", "space_group": "P3m1", "property": "orbital make-up of the electronic states", "method": {"name": "r²SCAN+rVV10, with Löwdin's projections of the states", "program": "our DFT code", "known_error": "In our tests on 61 crystals, our DFT code and VASP agreed within 0.05 eV on a centre and 1 point on a share nine times in ten, but another choice of orbitals often changes a share by 10 to 60% of itself, and typically moves a centre by 0.1 eV, or by 0.3 for an early metal's d and 0.7 for a metal's p."}, "notes": ["Our DFT code projects the states on free atoms' orbitals, made orthogonal by Löwdin's method, and our own script averages over energy, so counts and shares are approximate.", "A shell's centre is the mean energy of the middle 80% of its filled states, over all its element's atoms, and its marks are the means around their 10% and 90% points. Its count includes its share of the bonds, so a formally empty shell has one too.", "Energies are from the valence-band top, and states are counted down to −12 eV, or −17 for Se 4p and S 3p. A shell may have gaps between its marks, so its centre is a mean and needn't be a level. Weight in a distant band can pull a mark far out, and the centre too.", "The shares of the highest filled and the lowest empty state are means over any states that are degenerate with them. Those within 0.3 eV can differ, since a flatter band nearby can outweigh that state.", "The rest of the states lies in shells that aren't named, such as most elements' outer s, or in no orbital, as between the atoms. Most metals' empty p shells aren't projected on, so their neighbours' counts and shares take in part of that weight.", "These states are calculated without spin–orbit coupling, which would split Ir 5d and Se 4p.", "The remaining notes are on the crystal's structure and ground state.", "The gap in r²SCAN+rVV10 is typically 20 to 30% too narrow, by our tests.", "With spin–orbit coupling a gap in r²SCAN+rVV10 is usually too narrow, so it needn't be nearer the real one than the gap without."], "caution": "The crystal's structure or ground state is in some doubt; see the notes after the results.", "values": {"filled_shells": {"Ir 5d": {"electrons_per_atom": 7.7, "centre_eV": -2.57, "lower_mark_eV": -5.8, "upper_mark_eV": -0.7}, "H 1s": {"electrons_per_atom": 0.6, "centre_eV": -6.33, "lower_mark_eV": -7.8, "upper_mark_eV": -1.8}, "Se 4p": {"electrons_per_atom": 4.4, "centre_eV": -2.95, "lower_mark_eV": -5.9, "upper_mark_eV": -0.6}, "S 3p": {"electrons_per_atom": 4.3, "centre_eV": -5.35, "lower_mark_eV": -7.6, "upper_mark_eV": -1.4}}, "shares_within_0.3_eV_of_the_valence_band_top_percent": {"Ir 5d": 45, "Se 4p": 35, "S 3p": 15, "H 1s": 1, "the rest": 4}, "shares_within_0.3_eV_of_the_conduction_band_bottom_percent": {"Ir 5d": 48, "Se 4p": 22, "S 3p": 9, "H 1s": 5, "the rest": 16}, "shares_of_the_highest_filled_state_percent": {"Ir 5d": 46, "Se 4p": 36, "S 3p": 13, "the rest": 4}, "shares_of_the_lowest_empty_state_percent": {"Ir 5d": 53, "Se 4p": 26, "H 1s": 6, "the rest": 15}}, "structure": {"cell": {"a": 3.685, "c": 5.588}, "sites": [["Ir", "1a", 0, 0, 0], ["H", "1b", "1/3", "2/3", 0.4251], ["Se", "1c", "2/3", "1/3", 0.7626], ["S", "1b", "1/3", "2/3", 0.1815]], "relaxed_in": "r²SCAN+rVV10", "starting_structure": "a calculated one from the Alexandria database"}, "ground_state": {"method": "r²SCAN+rVV10", "program": "our DFT code", "energy_above_hull_meV_per_atom": 31, "magnetic_order": "none"}, "notes_on_the_results": {"notes": ["The remaining notes are on the crystal's structure and ground state.", "The crystal's relaxation moved far from the starting structure.", "The crystal's relaxation began in space group Cm with 4 atoms in the primitive cell, and ended within 0.03 Å of the higher symmetry of space group P3m1."]}, "run_times": {"this_property": ["Our DFT code, r²SCAN+rVV10 single point with density of states (4 atoms, 320 k-points, 2,890-point k-mesh for the density of states): 13 s on 16 vCPUs (Intel Xeon)."]}}